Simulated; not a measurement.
{"formula": "Rb4Np3PuS8", "space_group": "R-3m", "property": "band gap", "method": {"name": "HSE06, without phonons or spin–orbit coupling", "program": "dft", "known_error": "We have no test on such magnets, and in our tests on four magnetic dioxides of actinides HSE06 missed the measured gap by 0.3 eV on average."}, "notes": ["Whether the gap is direct is left open, since the calculated cell is nearly 4 copies of a smaller one, whose bands it folds together.", "Spin–orbit coupling, which is left out, splits a partly filled f shell, and may change this gap markedly.", "The remaining notes are on the crystal's structure and ground state.", "A partly filled 5f shell has several states in r²SCAN, and a calculation can end in one that is up to 0.1 eV per atom above the lowest, with another gap and another ranking of the magnetic orders.", "The ground state's moments on neptunium and plutonium are the spins alone, without the orbital moments that spin–orbit coupling brings. The real moments on neptunium and plutonium, and their order, may be quite different, or they may vanish.", "r²SCAN puts the filled 5f levels of neptunium and plutonium too high and the empty ones too low, so the real gap may be much wider than r²SCAN's.", "r²SCAN+rVV10 can choose the wrong magnetic order, or give one to a crystal that really has none."], "values": {"band_gap_eV": 1.79, "gap_type": null, "least_direct_gap_eV": null, "band_gap_with_spin_orbit_eV": null}, "structure": {"cell": {"a": 8.343, "c": 22.773}, "sites": [["Rb", "3a", 0, 0, 0], ["Rb", "9e", 0.5, 0, 0], ["Np", "9d", 0.5, 0, 0.5], ["Pu", "3b", 0, 0, 0.5], ["S", "6c", 0, 0, 0.2326], ["S", "18h", 0.1665, 0.8335, 0.1012]], "relaxed_in": "r²SCAN+rVV10", "starting_structure": "a calculated one from the Alexandria database"}, "ground_state": {"method": "r²SCAN+rVV10", "program": "dft", "energy_above_hull_meV_per_atom": 0, "band_gap_eV": 0.6, "band_gap_with_spin_orbit_eV": 0.49, "magnetic_order": "ferrimagnetic"}, "notes_on_the_results": {"notes": ["HSE06 with spin–orbit coupling isn't set up here for magnets. The change that the coupling makes in r²SCAN+rVV10 would leave a gap of 1.68 eV, but what it does to this partly filled shell there needn't hold in HSE06."]}, "run_times": {"this_property": ["HSE06 single point with band energies, 2 runs (16 atoms, 16 k-points, bands at 4 k-points, spin-polarised): 7.7 to 22 min each on 16 vCPUs (Intel Xeon).", "PBEsol+U single point, 2 runs (16 atoms, 9 k-points, spin-polarised): 23 s to 5.5 min each on 4 vCPUs (Intel Xeon).", "PBEsol+U search for the lowest filling of the orbitals (16 atoms, 9 k-points, spin-polarised, light settings): 5.4 min on 4 vCPUs (Intel Xeon).", "Together these used 8.6 vCPU-hours."]}}